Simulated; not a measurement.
{"formula": "Au7Sn3", "space_group": "C2/m", "property": "plasma frequency and Fermi velocity", "method": {"name": "r²SCAN", "program": "The DFT code and BoltzTraP2 26.3.1", "known_error": "In our tests on 28 metals, its plasma frequencies missed the measured ones by 13% in the median and were mostly too high, most of all in the magnets Fe and FeSn, at 1.7 and 2.6 times the measured."}, "notes": ["BoltzTraP2 interpolated the bands from 6402 irreducible k-points. The sums over the Fermi surface are at 300 K, without spin–orbit coupling. The plasma frequency is Drude's, unscreened. All electrons are taken to have one mean free path λ, which isn't calculated. Correlations that make electrons heavier are left out."], "values": {"plasma_frequency_eV": 5.76, "rms_fermi_velocity_1e5_m_per_s": 8.6, "resistivity_times_mean_free_path_1e-16_ohm_m2": 13.5, "lowest_plasma_frequency_eV": 5.34, "highest_plasma_frequency_eV": 5.97, "resistivity_times_mean_free_path_along_best_axis_1e-16_ohm_m2": 12.4, "resistivity_times_mean_free_path_along_worst_axis_1e-16_ohm_m2": 15.5}, "structure": {"cell": {"a": 19.816, "b": 3.769, "c": 5.578, "beta": 101.43}, "sites": [["Au", "2a", 0, 0, 0], ["Au", "4i", 0.1844, 0, 0.7028], ["Au", "4i", 0.3938, 0, 0.6749], ["Au", "4i", 0.4133, 0, 0.1816], ["Sn", "2c", 0, 0, 0.5], ["Sn", "4i", 0.2068, 0, 0.21]], "relaxed_in": "r²SCAN", "starting_structure": "a calculated one from the Alexandria database"}, "ground_state": {"method": "r²SCAN", "program": "dft", "energy_above_hull_meV_per_atom": 50, "magnetic_order": "none"}, "notes_on_the_results": {"notes": ["The plasma frequency is 5.97 eV at 10° from a, 5.96 along b and 5.34 at 10° from the normal to the ab plane, with a root mean square of 5.76. On their own k-mesh, these sums have 0.35 states per eV and atom at the Fermi level.", "The resistivity times λ is 12.4 × 10⁻¹⁶ Ω m² along b, 12.9 at 11° from a and 15.5 at 11° from the normal to the ab plane, with a harmonic mean of 13.5."]}, "run_times": {"this_property": ["r²SCAN single point with band energies, 17 runs (10 atoms, 225 k-points): from 13 s (bands at 295 k-points) to 63 s (bands at 915 k-points) on 16 vCPUs, summing to 9.4 min.", "BoltzTraP2, band interpolation and Boltzmann transport, 4 runs (10 atoms, 6 bands): from 7 s (95 irreducible k-points) to 25 s (2,214 irreducible k-points) on 4 vCPUs (AMD EPYC), summing to 48 s.", "BoltzTraP2, band interpolation and Boltzmann transport (10 atoms, 6 bands, 6,402 irreducible k-points): 87 s on 32 vCPUs (AMD EPYC).", "Together these used 3.3 vCPU-hours."]}}